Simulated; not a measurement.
{"formula": "Ga6Al", "space_group": "P4/mmm", "property": "Bader charges", "method": {"name": "r²SCAN, with Bader's analysis of the density", "program": "our DFT code", "known_error": "In our tests on over 100 crystals, our DFT code's and VASP's mean charges of an element differed by 0.01 e in the median, and by about 0.3 e at most, in perchlorates, where our DFT code's match a calculation with all the electrons."}, "notes": ["Sites are numbered by element in the order of the structure's list, and are given only where an element's atoms differ by 0.05 e or more.", "A Bader charge is not an oxidation state: in a salt it's usually smaller, and in an alloy it also counts how the atoms share the space.", "Our own script averages the atoms' charges, and gives any maximum of the density on a bond between two like atoms of a non-metal or metalloid to those atoms.", "Electrons between the atoms, as in an electride, count as an atom's unless the density has a maximum there."], "values": {"mean_charges_e": {"Ga": -0.12, "Al": 0.69}, "charges_of_unlike_sites_e": {"Ga1": 0.03, "Ga2": -0.34, "Ga3": -0.09}, "mean_basin_volumes_Å3": {"Ga": 18.8, "Al": 13.7}}, "structure": {"cell": {"a": 3.972, "c": 8.031}, "sites": [["Ga", "1a", 0, 0, 0], ["Ga", "1d", 0.5, 0.5, 0.5], ["Ga", "4i", 0, 0.5, 0.2346], ["Al", "1b", 0, 0, 0.5]], "relaxed_in": "r²SCAN", "starting_structure": "a calculated one from the Alexandria database"}, "ground_state": {"method": "r²SCAN", "program": "our DFT code", "energy_above_hull_meV_per_atom": 118, "magnetic_order": "none"}, "run_times": {"this_property": ["Our DFT code, r²SCAN single point with Bader charges (7 atoms, 648 k-points): 12 s on 4 vCPUs (Intel Xeon)."]}}